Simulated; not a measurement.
{"material": "amorphous Hf₀.₆Sc₀.₄O₁.₈ on monolayer MoTe₂", "family": "amorphous insulators on monolayer channels", "design": {"channel": "MoTe2", "host": "Hf", "guest": "Sc", "share": 0.4, "nitrogen": 0}, "what": "band alignment of amorphous Hf₀.₆Sc₀.₄O₁.₈ and monolayer MoTe₂, as the mean of 16 stacks", "method": "A stack is periodic, with one perfect trigonal prismatic sheet of 12 formula units between the two faces of a film of the insulator. The film was melted and quenched alone by the learned potential PET-MAD, with every mass set to 25 u, and four hydrogens on each face, which extra anions balance (two H₂O in an oxide). Restraints kept it within 21 Å, the anions apart, and each hydrogen on an anion near its face. That potential, with D3's dispersion, laid the sheet on the film and set the stack's height. Then r²SCAN+rVV10 relaxed its atoms for up to about eight steps at Γ, and r²SCAN at one other k-point lined up the sheet and the film's middle by the potentials at their atoms. The insulator's edges are medians over 6 cells of the glass alone, which PET-MAD quenched and r²SCAN relaxed. They are from PBE0 with 1/ε∞ of exact exchange, in one snapshot of PET-MAD's zero-point and 300 K vibrations. The sheet is cut from the 2H crystal, as r²SCAN+rVV10 relaxes that. Its edges are the free sheet's in HSE06, each moved as spin–orbit coupling moves r²SCAN's. The code is our DFT code, but for the crystal, the spin–orbit shifts and the glass's ε∞, which are VASP's. The optical permittivity is from r²SCAN in VASP.", "check_against_measurements": {"summary": "This method failed its check, against 20 barriers for holes by photoemission on MoS₂ and WS₂ of one or more layers. A change of insulator was 1.31 eV off (root mean square), where 0.5 was allowed and predicting no change gives 1.28. The values were 1.0 eV off, and the worst, one each of TiO₂ and ZnO, 2.5 eV. Three changes of channel on silica were 0.95 eV off, against 0.57. Six conduction edges by internal photoemission were from 0.4 eV too low to 1.4 eV too high. These figures are from before hydrogen was tethered to the anions in the melt. The channel's gap, which the barrier for electrons subtracts, is unchecked, as are the density, the permittivity and the bonds.", "properties": {}}, "caveats": ["The barriers rest on the dipoles of the film's faces, which the potential and the assumed amount of hydrogen set, and the standard errors leave that out. The potential feels no long-range field, and nothing keeps a film unpolarised. So a stack's barriers are for the film's middle, between faces whose own can differ by 2 eV. An insulator that is grown on a sheet may meet it quite differently, and its screening of the sheet's gap isn't included.", "A stack has a gap if r²SCAN gives it over 0.3 eV at its one k-point. The others are averaged in, and the mean is unsound if they are the majority.", "By our own rule, a cell is partly crystallised if its cations' strongest Bragg peak is over half a perfect crystal's. Glassy ones have 0.15 to 0.4 of it, and some lie between.", "The hybrid's gaps of these glasses can miss those of real films by about 2 eV either way. Silica's is 9.9 eV against a measured 8.9 (Afanas'ev and Stesmans, 2000).", "The quick quench leaves defects in some films, such as molecules of water, or silicon with under four anions."], "percent_of_stacks_with_a_gap": 100.0, "channel_gap_ev": 1.373, "values": {"electron_barrier_ev": 2.076, "hole_barrier_ev": 2.625, "insulator_gap_ev": 6.074, "density_g_cm3": 7.008, "optical_permittivity": 4.088}, "standard_errors_of_sampling": {"electron_barrier_ev": 0.09, "hole_barrier_ev": 0.097, "insulator_gap_ev": 0.075, "density_g_cm3": 0.077, "optical_permittivity": 0.038}, "standard_deviation_between_stacks_ev": 0.326, "with_the_glass_edges_from": {"r2scan": {"electron_barrier_ev": 1.394, "hole_barrier_ev": 1.689}, "hse06": {"electron_barrier_ev": 1.884, "hole_barrier_ev": 2.382}, "dielectric_dependent_pbe0_at_rest": {"electron_barrier_ev": 2.228, "hole_barrier_ev": 2.725}}, "partly_crystallised_but_counted_with_the_rest": {"stacks": "0 of 16", "cells_of_the_glass": "0 of 6"}, "estimate_for_four_sheets": {"how": "No such stack was calculated. Four free sheets' edges are placed by the potentials at their outermost sheet's atoms, in the monolayer's line-up. They are from a 6×6 k-mesh, which can widen the gap by about 0.1 eV.", "electron_barrier_ev": 2.096, "hole_barrier_ev": 2.618, "channel_gap_ev": 1.36}, "definitions": "The barrier for holes is the channel's valence edge less the insulator's, and that for electrons is the insulator's conduction edge less the channel's. By our own rule, the glass's valence edge passes over one filled level for every 20 anions, which in oxides usually puts it 0.2 to 0.7 eV under the highest, and with nitrogen can put it further. Its conduction edge passes over up to as many empty levels that are spread over fewer than ten atoms.", "run_times": ["r²SCAN and HSE06 on the channel in our DFT code, 2 runs (3 to 12 atoms): 17 to 235 s each on 16 vCPUs (AMD EPYC, Intel Xeon).", "melt, quench and vibrations of the glass with PET-MAD, 6 runs (98 atoms): 1,134 to 1,281 s each on 4 vCPUs (Intel Xeon).", "r²SCAN relaxation of the glass in our DFT code, 6 runs (98 atoms): 154 to 332 s each on 16 vCPUs (AMD EPYC, Intel Xeon).", "levels of the glass in our DFT code, once with HSE06 and twice with dielectric-dependent PBE0, 6 runs (98 atoms): 350 to 711 s each on 16 vCPUs (AMD EPYC, Intel Xeon).", "melt and quench of the film with PET-MAD, 16 runs (152 atoms): 2,460 to 2,853 s each on 4 vCPUs (AMD EPYC).", "relaxation of the sheet on the film with PET-MAD and D3, 16 runs (188 atoms): 469 to 1,089 s each on 4 vCPUs (AMD EPYC).", "r²SCAN+rVV10 relaxation of the stack in our DFT code, 16 runs (188 atoms): 131 to 362 s each on 16 vCPUs (AMD EPYC, Intel Xeon)."]}